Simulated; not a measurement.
{"formula": "RbMnVCl6", "space_group": "C2", "property": "electric field gradients and quadrupole couplings", "method": {"name": "r²SCAN+U+rVV10 (U = 1.7 eV on Mn and 1 eV on V)", "program": "dft", "known_error": "In our tests on 74 crystals, none a known magnet or with a U, 83 quadrupole couplings lay typically 10% from the measured ones, but small ones can be far off, and in four salts with nearly degenerate d orbitals Fe's Mössbauer splittings were mostly 1.6 to 3 times too large."}, "notes": ["The gradients are for atoms at rest. Vzz is the tensor's principal value of largest size. A coupling is the size of eQVzz/h, for the isotope's tabulated quadrupole moment Q (Stone, IAEA, INDC(NDS)-0833, 2021). A site's number counts its element's sites in the structure's order.", "The gradients are those of the magnetic state, whose order, uneven filling of the orbitals or slight distortion can give a site a gradient or an asymmetry that the structure's symmetry forbids. Where it makes a site's atoms differ, the largest is given. An NQR line leaves out the hyperfine field of that order, which would split it.", "The remaining notes are on the crystal's structure and ground state.", "The crystal's structure is within 0.1 Å of space group P312.", "In our tests on five chlorides and bromides, the gap in r²SCAN with a U was up to 1.5 eV too narrow.", "r²SCAN+U+rVV10 can choose the wrong magnetic order, or give one to a crystal that really has none.", "With a U, an order of the d orbitals can distort a crystal far more than it really does."], "caution": "Some of these results are doubtful; see the notes after them.", "structure": {"cell": {"a": 6.4, "b": 11.09, "c": 7.186, "beta": 90.35}, "sites": [["Rb", "2a", 0, 0, 0], ["Mn", "2b", 0, 0.3331, 0.5], ["V", "2b", 0, 0.6674, 0.5], ["Cl", "4c", 0.125, 0.5075, 0.6969], ["Cl", "4c", 0.1727, 0.8105, 0.6947], ["Cl", "4c", 0.1951, 0.1795, 0.6931]], "relaxed_in": "r²SCAN+U+rVV10 (U = 1.7 eV on Mn and 1 eV on V)", "starting_structure": "a calculated one from the Alexandria database"}, "values": {"sites": {"Rb": {"Vzz_1e21_V_per_m2": -3.15, "asymmetry": 0.06, "isotope": "87Rb", "quadrupole_coupling_size_MHz": 10.2, "highest_NQR_line_MHz": 5.09}, "Mn": {"Vzz_1e21_V_per_m2": 0.6, "asymmetry": 0.84, "isotope": "55Mn", "quadrupole_coupling_size_MHz": 4.81, "highest_NQR_line_MHz": 1.31}, "V": {"Vzz_1e21_V_per_m2": 7.03, "asymmetry": 0.57, "isotope": "51V", "quadrupole_coupling_size_MHz": 8.84, "highest_NQR_line_MHz": 1.83}, "Cl1": {"Vzz_1e21_V_per_m2": -7.99, "asymmetry": 0.94, "Vzz_axis": "at 89° to its shortest bond (to V)", "isotope": "35Cl", "quadrupole_coupling_size_MHz": 15.8, "highest_NQR_line_MHz": 8.97}, "Cl2": {"Vzz_1e21_V_per_m2": 7.19, "asymmetry": 0.94, "Vzz_axis": "towards a neighbouring V", "isotope": "35Cl", "quadrupole_coupling_size_MHz": 14.2, "highest_NQR_line_MHz": 8.09}, "Cl3": {"Vzz_1e21_V_per_m2": -7.62, "asymmetry": 0.95, "Vzz_axis": "at 88° to its shortest bond (to V)", "isotope": "35Cl", "quadrupole_coupling_size_MHz": 15.1, "highest_NQR_line_MHz": 8.58}}}, "ground_state": {"method": "r²SCAN+U+rVV10", "program": "dft", "energy_above_hull_meV_per_atom": 25, "magnetic_order": "ferromagnetic", "kind_of_order_is_decided_in_this_method": false}, "notes_on_the_results": {"notes": ["By Löwdin's projections, Cl1's p orbital along the axis of Vzz holds 1.95 electrons, and the two across it 1.82 each on average; Cl2's p orbital along the axis of Vzz holds 1.77 electrons, and the two across it 1.90 each on average; Cl3's p orbital along the axis of Vzz holds 1.95 electrons, and the two across it 1.82 each on average. These counts move charge from anions to cations, so they compare only between sites with like neighbours, and to about 0.03 electron. In our tests an imbalance of under 0.2 electron followed the gradient poorly.", "Where the asymmetry is near 1, Vzz's sign and axis say little.", "The remaining notes are on the crystal's structure and ground state.", "The crystal's relaxation began in space group P312 with 9 atoms in the primitive cell, and didn't keep that symmetry.", "The magnetic order is undecided, since the lowest states are too close to rank with confidence.", "The electrons with a U may settle in several states, and this is the lowest that a search found in this cell."]}, "run_times": {"this_property": ["r²SCAN+U+rVV10 single point with electric field gradients (9 atoms, 160 k-points, spin-polarised): 50 s on 16 vCPUs (Intel Xeon).", "r²SCAN+U+rVV10 single point (9 atoms, 160 k-points, spin-polarised): 64 s on 16 vCPUs (Intel Xeon).", "Together these used 30 vCPU-minutes."]}}